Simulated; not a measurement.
{"formula": "Pt6CuSn", "space_group": "Fm-3m", "property": "electric field gradients and quadrupole couplings", "method": {"name": "r²SCAN", "program": "dft", "known_error": "These runs use's own PAW data, which differ from the ground state's."}, "notes": ["The gradients are for atoms at rest. Vzz is the tensor's principal value of largest size.", "Spin–orbit coupling is left out, which can move the gradients at and beside Pt and Sn. In our tests it moved some heavy elements' by next to nothing, and Bi's in Bi₂Se₃ by over half.", "We haven't compared a gradient at Pt with measurement, so the known error doesn't cover it."], "caution": "Some of these results are doubtful; see the notes after them.", "structure": {"cell": {"a": 7.9}, "sites": [["Pt", "24d", 0, 0.25, 0.25], ["Cu", "4a", 0, 0, 0], ["Sn", "4b", 0.5, 0.5, 0.5]], "relaxed_in": "r²SCAN", "starting_structure": "a calculated one, made by putting other elements into a structure from the Materials Project or the Crystallography Open Database and relaxing it with the learned potential PET-OMat"}, "values": {"sites": {"Pt": {"Vzz_1e21_V_per_m2": 8.99, "asymmetry": 0.87, "Vzz_axis": "along ⟨110⟩ (towards a neighbouring Sn)"}, "Cu": {"Vzz_1e21_V_per_m2": 0.0}, "Sn": {"Vzz_1e21_V_per_m2": 0.0}}}, "ground_state": {"method": "r²SCAN", "program": "dft", "energy_above_hull_meV_per_atom": 30, "magnetic_order": "none"}, "notes_on_the_results": {"notes": ["By Löwdin's projections in the DFT code, Pt's d orbitals hold 9.01 electrons, and dxy + dx²−y² − (dxz + dyz)/2 − dz² is +0.02, with z along the axis of Vzz. These counts move charge from anions to cations, so they compare only between sites with like neighbours, and to about 0.03 electron. A positive imbalance makes Vzz more positive, but uneven p orbitals, which aren't counted, often outweigh it.", "The gradient at Pt is what is left of large parts that cancel.", "Where the asymmetry is near 1, Vzz's sign and axis say little."]}, "run_times": {"this_property": ["r²SCAN single point with electric field gradients (8 atoms, 15×15×15 k-mesh): 46 s on 4 vCPUs (Intel Xeon).", "r²SCAN single point with electric field gradients on a coarser k-mesh as a check (8 atoms, 12×12×12 k-mesh): 43 s on 4 vCPUs (Intel Xeon).", "r²SCAN single point (8 atoms, 9×9×9 k-mesh): 12 s on 4 vCPUs (AMD EPYC).", "Together these used 6.7 vCPU-minutes."]}}